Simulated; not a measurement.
{"property": "XPS core-level shifts at a defect", "host": "monoclinic ZrO₂", "formula": "ZrO2", "space_group": "P2_1/c", "defect": "Y on a site of Zr next to a vacancy of O", "symbol": "Y_Zr–v_O(-1)", "charge": -1, "series": ["Core-level shifts of Y in monoclinic ZrO₂", "Core-level shifts of the host's atoms around a guest on a site of Zr next to a vacancy of O in monoclinic ZrO₂"], "method": "Every value is calculated by DFT, and not measured, in the plane-wave PAW program VASP 6.6.1. The cell has 144 sites, on a lattice from r²SCAN in our DFT code, with one mean-value k-point, a cutoff of 410 eV and the PAW files O, Y_sv and Zr_sv. The start is the lowest state of this charge in an earlier search of many sites, shapes and spins, in r²SCAN and HSE06. Its relaxation is in the meta-GGA r²SCAN, as a closed shell. That state's bonds, charges and core levels are used to choose at most three atoms, within 5.5 Å of the defect. On that structure, r²SCAN, the screened hybrid HSE06 and the GGA PBEsol give each one's binding energy as the difference of two total energies (ΔSCF), without and with a whole core hole. Its electron leaves the cell, the valence electrons relax, and the atoms and the other core electrons are held. The hole has no spin, and there is no spin–orbit coupling. Such an energy holds a constant of the PAW file, so only its shift is given, from a reference in the same supercell. Our own code aligns each cell with the perfect one by its far atoms' core levels, and takes out the potential of a charged defect's images, as Kumagai and Oba's point charges (Phys. Rev. B 89, 195205) in the crystal's calculated static permittivity. Bader charges are from critic2, with the smooth valence density summed in the whole density's basins, so they can differ from all-electron ones. The warm-ups start from neutral atoms' density, which in a charged cell draws a harmless warning from VASP's mixer (BRMIX).", "definitions": "A positive shift is to a higher binding energy. It's that between two peaks of one sample, with one Fermi level, in the limit of few defects. A defect that moves the Fermi level also moves all the peaks together, which isn't counted. A charged defect's own potential is counted, with no screening by free carriers or by a nearby defect of the other sign. The initial-state part is from the Kohn–Sham core level in the ground state, and the screening part is the rest, which is negative where the electrons screen the hole better than at the reference. The final state is the one that an SCF with a closed shell reached, and there are no satellites, widths or intensities. Few atoms lie beside a dilute defect, so a shift doesn't show that its peak could be seen. A small v is a vacancy.", "lab_check": "This method missed its lab check, whose mark was a mean miss of 25%. On 36 shifts of a host's atom with one or two known bonds changed, r²SCAN's mean miss was 0.63 eV, or 56% of the measured shifts' mean size (59% in HSE06 and 52% in PBEsol). Of the 34 that were measured at 0.3 eV or more, it gave 33 the right sign and 1 almost no shift, but it gave the smaller shift of Si–H in silicon the wrong sign. All are lines of O, C, Si, Ge or As, so no metal's line was checked, and none was measured at a lone defect in a bulk crystal. They are of the same bond at a surface, at an interface or in a film, where its strain, screening and charge differ. Our shift was too large in 13 of the 14 where our defect was charged (mostly O–H), and too small in 15 of the 22 where it was neutral. On 6 shifts between two forms of a guest, mostly in heavily doped or implanted samples, r²SCAN's mean miss was 2.55 eV (89%), with every sign right. Most of that miss is from two shifts in SiO₂ between forms of opposite charge, which it made about 2.5 times too large.", "known_error": "In our tests in r²SCAN, a cell about twice as large moved 35 shifts at 16 charged defects by a mean 0.02 eV (1.5% of their mean size) and at most 0.08, and 12 shifts at 6 neutral ones by a mean 0.04 eV (6%) and at most 0.15, at a deep defect in silicon. A cutoff of 600 eV with harder PAW files for the light elements moved 20 shifts by a mean 0.01 eV (0.7%). Like atoms' core levels in the perfect cells differ by up to 0.04 eV, and mostly by under 0.01, so a shift of under 0.1 eV means little. Searching 61 defects again, with three times the random moves, found a lower state at 7 of their 183 stable charges (4%).", "notes": ["Any electrons in the empty site are counted in its neighbours' Bader charges, and can be shared out unevenly among like atoms, so only their sum is reliable."], "lines": [{"line": "Y 3d", "atom": "Y1", "which": "the defect's own Y", "neighbours_in_r²SCAN": "6 O at 2.16 to 2.38 Å", "Bader_charge_in_r²SCAN_e": 2.1, "against": "the line of Y_Zr(-1) in the same crystal", "shift_eV": {"r²SCAN": -0.24, "HSE06": -0.27, "PBEsol": -0.19}, "agreement_between_methods": "The three methods agree on the sign. They span 0.08 eV, or 34% of their mean size.", "parts_in_r²SCAN_eV": {"initial_state": 0.21, "screening": -0.45}, "alignment_and_images_included_in_r²SCAN_eV": -0.03, "reference_sites_in_r²SCAN": [{"neighbours": "7 O at 2.17 to 2.36 Å", "Bader_charge_e": 2.23}]}, {"line": "O 1s", "atom": "O3", "which": "the O whose bonds the defect changes most, or one of several such, which is on or near a site of its own, 2.2 Å from the nearest part of the defect", "neighbours_in_r²SCAN": "2 Zr at 2.00 to 2.11 Å and 1 Y at 2.16 Å", "Bader_charge_in_r²SCAN_e": -1.33, "against": "the line of O on the same kind of site in the perfect crystal", "shift_eV": {"r²SCAN": -0.37, "HSE06": -0.41, "PBEsol": -0.36}, "shift_from_the_mean_line_of_all_its_sites_eV": {"r²SCAN": -0.6, "HSE06": -0.66, "PBEsol": -0.58}, "agreement_between_methods": "The three methods agree on the sign. They span 0.05 eV, or 13% of their mean size.", "parts_in_r²SCAN_eV": {"initial_state": -0.41, "screening": 0.04}, "alignment_and_images_included_in_r²SCAN_eV": -0.24, "reference_sites_in_r²SCAN": [{"share": 0.5, "neighbours": "4 Zr at 2.15 to 2.27 Å", "Bader_charge_e": -1.36, "shift_from_the_mean_eV": 0.22}, {"is_this_atom's": true, "share": 0.5, "neighbours": "3 Zr at 2.05 to 2.16 Å", "Bader_charge_e": -1.3, "shift_from_the_mean_eV": -0.22}]}, {"line": "Zr 3d", "atom": "Zr2", "which": "the Zr whose bonds the defect changes most, or one of several such, which is on or near a site of its own, 2.0 Å from the nearest part of the defect", "neighbours_in_r²SCAN": "6 O at 2.05 to 2.31 Å", "Bader_charge_in_r²SCAN_e": 2.12, "against": "the line of Zr in the perfect crystal", "shift_eV": {"r²SCAN": -1.3, "HSE06": -1.48, "PBEsol": -1.11}, "agreement_between_methods": "The three methods agree on the sign. They span 0.37 eV, or 29% of their mean size.", "parts_in_r²SCAN_eV": {"initial_state": -0.56, "screening": -0.74}, "alignment_and_images_included_in_r²SCAN_eV": -0.24, "reference_sites_in_r²SCAN": [{"neighbours": "7 O at 2.05 to 2.27 Å", "Bader_charge_e": 2.66}]}], "structure_in_r²SCAN": {"shape": "One Y lies on a 7-fold site of Zr, with 6 O at 2.16 to 2.38 Å. A 3-fold site of O is empty, 2.01 Å from the Y. The empty site of O is of kind 2 of 2, which has 3 Zr at 2.05 to 2.16 Å in the perfect crystal.", "largest_force_eV_per_Å": 0.03, "triplet_above_the_closed_shell_at_this_structure_and_k_point_eV": 0.84, "nearest_and_most_shifted_atoms": {"columns": "atom, x, y and z (Å from the defect's middle), Bader charge (e), and initial-state shift (eV; O 1s, Y 3d and Zr 3d) from its own site in the perfect crystal, or for one of the defect's own atoms from its reference", "rows": ["Y1 0.571 0.753 -0.336 +2.10 +0.21", "Zr2 -2.286 -1.836 0.066 +2.12 -0.56", "O3 -1.225 1.897 -0.702 -1.33 -0.41", "Zr4 0.172 -1.424 2.276 +2.15 -0.80", "O5 -0.228 0.019 -2.309 -1.33 -0.35", "O6 1.331 2.323 1.103 -1.37 -0.37", "O7 1.749 -0.326 1.318 -1.39 -0.28", "O8 2.243 -0.403 -1.416 -1.38 -0.41", "O9 1.758 2.370 -1.614 -1.36 -0.26", "O10 -1.541 -2.498 1.946 -1.32 -0.06", "O11 -0.995 0.107 2.958 -1.32 -0.06", "O12 -1.090 -3.321 -0.681 -1.32 -0.11", "O13 -2.970 -0.355 -1.347 -1.37 -0.14", "O14 1.293 -3.002 1.040 -1.37 -0.18", "O15 -3.403 -0.284 1.274 -1.37 -0.11", "Zr16 -1.886 1.208 -2.583 +2.65 -0.25", "Zr17 -2.320 3.389 0.046 +2.65 -0.27"]}, "references": {"Y_Zr(-1)": "One Y lies on a 7-fold site of Zr, with 7 O at 2.17 to 2.36 Å."}, "primitive_cell_Å": ["5.1534 0.0000 -0.0098", "0.0000 5.2249 0.0000", "-0.8617 0.0000 5.2606"], "supercell_matrix": [[-1, -2, -1], [1, -2, 1], [-2, 1, 1]], "nearest_image_Å": 12.5}, "run_times": ["r²SCAN relaxation in VASP, with core levels and a triplet's single point, 2 runs (143 to 144 atoms): 869 to 958 s each on 16 vCPUs (AMD EPYC, Intel Xeon).", "r²SCAN relaxation of the perfect cell in VASP, with core levels and Bader charges (144 atoms): 405 s on 16 vCPUs (AMD EPYC).", "r²SCAN single point in VASP, and its Bader charges in critic2, 3 runs (143 to 144 atoms): 214 to 312 s each on 16 vCPUs (AMD EPYC).", "r²SCAN single points without a core hole and with each, in VASP, from a semilocal warm-up, 4 runs (143 to 144 atoms): 577 to 1,103 s each on 16 vCPUs (AMD EPYC).", "HSE06 single point without a core hole, in VASP, from a semilocal warm-up, 3 runs (143 to 144 atoms): 1,072 to 1,351 s each on 16 vCPUs (AMD EPYC, Intel Xeon).", "HSE06 single point with a core hole, in VASP, from a semilocal warm-up, 7 runs (143 to 144 atoms): 1,059 to 1,342 s each on 16 vCPUs (AMD EPYC).", "PBEsol single points without a core hole and with each, in VASP, from a semilocal warm-up, 4 runs (143 to 144 atoms): 239 to 879 s each on 16 vCPUs (AMD EPYC, Intel Xeon).", "PBEsol single point without a core hole, in VASP, from a semilocal warm-up (144 atoms): 140 s on 16 vCPUs (AMD EPYC)."]}